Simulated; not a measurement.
{"formula": "Sr3Lu2O5Br2", "space_group": "I4/mmm", "property": "refractive index and optical absorption", "method": {"name": "r²SCAN by independent particles, moved to HSE06's gap, without excitons, local fields, phonons or spin–orbit coupling", "program": "dft", "known_error": "In our tests on 54 crystals with direct gaps over 1.2 eV, it missed the refractive index measured below the gap by 3% on average, while Abbe numbers were about a quarter too high, and absorption near the edge was often only half the measured."}, "notes": ["r²SCAN puts lutetium's filled 4f level too high, so it may form the valence top here or mix into it, where a real crystal's doesn't.", "The remaining notes are on the crystal's structure and ground state.", "The gap in r²SCAN is typically 20 to 30% too narrow, by our tests."], "caution": "Some of these results are doubtful; see the notes after them.", "structure": {"cell": {"a": 4.279, "c": 25.026}, "sites": [["Sr", "2a", 0, 0, 0], ["Sr", "4e", 0, 0, 0.1529], ["Lu", "4e", 0, 0, 0.4172], ["O", "2b", 0, 0, 0.5], ["O", "8g", 0, 0.5, 0.0941], ["Br", "4e", 0, 0, 0.2954]], "relaxed_in": "r²SCAN", "starting_structure": "a calculated one, made by putting other elements into a structure from the Materials Project or the Crystallography Open Database and relaxing it with the learned potential PET-OMat"}, "values": {"refractive_index_at_long_wavelengths": 1.88, "electronic_permittivity": 3.53, "refractive_index_at_589_nm": 1.91, "refractive_index_at_589_nm_by_polarisation": {"across c": 1.91, "along c": 1.92}, "birefringence_at_long_wavelengths": 0.013, "birefringence_at_589_nm": 0.014, "abbe_number": 41, "onset_of_direct_absorption_at_1_per_μm_eV": 5.52, "onset_above_band_gap_eV": 0.66, "onset_of_direct_absorption_at_10_per_μm_eV": 6.22, "direct_absorption_at_589_nm_per_μm": 0, "efficiency_of_an_ideal_solar_cell_0.5_μm_thick_by_direct_absorption_percent": 0.0}, "ground_state": {"method": "r²SCAN", "program": "dft", "energy_above_hull_meV_per_atom": 55, "magnetic_order": "none"}, "notes_on_the_results": {"notes": ["Every transition is moved up by 1.05 eV, which makes the least direct gap 4.85 eV, as in HSE06. That is also its band gap.", "The transition across r²SCAN's least direct gap, at Γ, is weak: its Kane energy 2|p|²/m is 0.93 eV, as a mean over polarisations (1.4 across c and 0.00 along c). That is summed over the 4 transitions within about 0.03 eV of the lowest. The first transition at that point whose mean Kane energy is 1 eV or more lies 0.68 eV higher.", "Direct absorption that is under 1 per μm, but can still matter in a thick piece, begins at the least direct gap of 4.85 eV.", "Some polarisation reaches 1 per μm at 5.00 eV, and at 5.53 eV all of them do, a spread of 0.54 eV. By axis, it is first reached at 5.00 eV across c and 5.53 eV along c. In between, the strongest absorption falls back to 1.1 per μm, at 5.53 eV.", "Up to 12 eV, the mean ε₂, smoothed by 0.1 eV, has peaks of 5.0 at 7.3 eV and 6.0 at 9.0 eV.", "Spin–orbit coupling, which is left out, narrows the least direct gap by 0.10 eV, and may move the onsets by as much.", "The onsets share the error of HSE06's gap. In our tests on crystals other than halides to which it gave 4 to 6 eV, HSE06 missed 14 measured band gaps by 0.4 eV on average, nearly always too narrow, and 28 edges of absorption by as much, either way."]}, "run_times": {"this_property": ["HSE06 single point with band energies (12 atoms, 25 k-points, bands at 2 k-points): 21 s on 16 vCPUs (Intel Xeon).", "r²SCAN single point with independent-particle optics (12 atoms, 100 k-points, 50-point k-mesh for the optics, 132 bands, k·p interpolation between the k-points): 74 s on 4 vCPUs (Intel Xeon).", "r²SCAN single point with independent-particle optics (12 atoms, 100 k-points, 1 k-point for the optics, 50 empty bands): 25 s on 4 vCPUs (Intel Xeon).", "Together these used 12 vCPU-minutes."]}}